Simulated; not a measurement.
{"formula": "MgHf2Ru5B2", "space_group": "P4/mbm", "property": "orbital make-up of the electronic states", "method": {"name": "r²SCAN, with Löwdin's projections of the states", "program": "our DFT code", "known_error": "In our tests on 61 crystals, our DFT code and VASP agreed within 0.05 eV on a centre and 1 point on a share nine times in ten, but another choice of orbitals often changes a share by 10 to 60% of itself, and typically moves a centre by 0.1 eV, or by 0.3 for an early metal's d and 0.7 for a metal's p."}, "notes": ["Our DFT code projects the states on free atoms' orbitals, made orthogonal by Löwdin's method, and our own script averages over energy, so counts and shares are approximate.", "A shell's centre is the mean energy of the middle 80% of its filled states, over all its element's atoms, and its marks are the means around their 10% and 90% points. Its count includes its share of the bonds, so a formally empty shell has one too.", "Energies are from the Fermi level, and states are counted down to −12 eV, or −17 for Hf 5d and B 2p. A shell may have gaps between its marks, so its centre is a mean and needn't be a level. Weight in a distant band can pull a mark far out, and the centre too.", "Densities of states are of both spins, and are converged to about 5%, except beside narrow peaks and in dips. Those at the Fermi level are averaged over about 0.1 eV, so beside a steep edge they take in its tail.", "The rest of the states lies in shells that aren't named, such as most elements' outer s, or in no orbital, as between the atoms. Most metals' empty p shells aren't projected on, so their neighbours' counts and shares take in part of that weight.", "These states are calculated without spin–orbit coupling, which would split Hf 5d."], "values": {"filled_shells": {"Hf 5d": {"electrons_per_atom": 2.8, "centre_eV": -2.55, "lower_mark_eV": -5.5, "upper_mark_eV": -0.5}, "Ru 4d": {"electrons_per_atom": 7.4, "centre_eV": -2.36, "lower_mark_eV": -4.9, "upper_mark_eV": -0.5}, "B 2p": {"electrons_per_atom": 2.4, "centre_eV": -3.99, "lower_mark_eV": -5.8, "upper_mark_eV": -1.1}}, "states_at_the_fermi_level_per_eV_per_atom": 0.79, "mean_states_per_eV_per_atom_in_ranges_from_the_fermi_level": {"−1.5 to 0 eV": 1.07, "−0.3 to 0 eV": 0.91, "0 to 0.3 eV": 0.56, "0 to 1.5 eV": 0.32}, "shares_at_the_fermi_level_percent": {"Ru 4d": 70, "Hf 5d": 15, "B 2p": 4, "the rest": 11}, "states_at_the_fermi_level_per_eV_per_atom_of_its_element": {"Hf 5d": 0.58, "Ru 4d": 1.1, "B 2p": 0.16}}, "structure": {"cell": {"a": 9.336, "c": 3.089}, "sites": [["Mg", "2a", 0, 0, 0], ["Hf", "4g", 0.1757, 0.6757, 0], ["Ru", "2c", 0, 0.5, 0.5], ["Ru", "8j", 0.0715, 0.2189, 0.5], ["B", "4g", 0.3747, 0.8747, 0]], "relaxed_in": "r²SCAN", "starting_structure": "a calculated one from the Alexandria database"}, "ground_state": {"method": "r²SCAN", "program": "our DFT code", "energy_above_hull_meV_per_atom": 29, "magnetic_order": "none"}, "notes_on_the_results": {"notes": ["Within 1.5 eV of the Fermi level the density of states, per eV and atom and averaged over about 0.1 eV, is highest (1.23) at −0.45 eV. It stays above half of that from −2.63 to +0.13 eV, which reaches beyond those 1.5 eV. Within 1.5 eV of the Fermi level it is lowest (0.19) at +1.35 eV."]}, "run_times": {"this_property": ["Our DFT code, r²SCAN single point with density of states (20 atoms, 192 k-points, 1,029-point k-mesh for the density of states): 70 s on 16 vCPUs (Intel Xeon)."]}}